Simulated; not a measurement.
{"formula": "Sn4SbAsTe2", "space_group": "P2/m", "property": "band gap", "method": {"name": "HSE06, without phonons or spin–orbit coupling", "program": "dft", "known_error": "In our tests HSE06 closed several narrow gaps, of up to 0.3 eV, and an optical one of 0.75 eV. A zero can also be false where the real crystal has a lower symmetry."}, "notes": ["The calculation keeps the crystal's symmetry, so it could miss a gap that needs orbitals or charges to order, or atoms to pair."], "values": {"band_gap_eV": 0.0, "band_gap_with_spin_orbit_eV": null}, "structure": {"cell": {"a": 7.449, "b": 4.258, "c": 7.585, "beta": 109.12}, "sites": [["Sn", "2m", 0.2658, 0, 0.7732], ["Sn", "2n", 0.2542, 0.5, 0.2307], ["Sb", "1a", 0, 0, 0], ["As", "1e", 0.5, 0.5, 0], ["Te", "1f", 0, 0.5, 0.5], ["Te", "1g", 0.5, 0, 0.5]], "relaxed_in": "r²SCAN+rVV10", "starting_structure": "a calculated one from the Alexandria database"}, "ground_state": {"method": "r²SCAN+rVV10", "program": "dft", "energy_above_hull_meV_per_atom": 45, "band_gap_eV": 0.0, "band_gap_with_spin_orbit_eV": 0.0, "magnetic_order": "none"}, "notes_on_the_results": {"notes": ["HSE06 with spin–orbit coupling wasn't run, since so plain a metal would have no gap with it either."]}, "run_times": {"this_property": ["HSE06 single point with band energies (8 atoms, 72 k-points, bands at 7 k-points): 21 s on 16 vCPUs (AMD EPYC)."]}}